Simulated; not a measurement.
{"formula": "ErTaO4", "space_group": "P2/c", "property": "Raman spectrum", "method": {"name": "harmonic modes at Γ, from force constants, Born charges and Raman tensors by perturbation theory in r²SCAN, with Placzek's formula for a powder's areas at 532 nm and 300 K, off resonance", "program": "Our DFT code, with our own scripts for the modes, their symmetries and their areas", "known_error": "In our tests on 40 insulators, half of 110 measured Raman lines were met within 1.4%, and nine in ten within 7%; the line of largest area was the one that is measured strongest in 8 of 10 crystals (whose spectra we took from memory), and no efficiency was set against a measured one."}, "notes": ["Strongest means of largest area. Widths aren't calculated, and a narrow line may stand taller.", "Only a few kinds of bond are examined in naming a mode's motion, so it may also stretch others.", "Our tests of these vibrations against measurement had no crystal with a partly filled 4f shell in the core.", "The values leave out spin–orbit coupling.", "The remaining notes are on the crystal's structure and ground state.", "Er is calculated as trivalent, with its 4f electrons held in the core, so their moment and levels are left out. Its PAW file is pslibrary's, regenerated with an added f projector that was set by agreement with VASP.", "The gap in r²SCAN is usually too narrow, but the 4f levels that are left out, above all Pr's and Tb's, can really lie inside a wide gap, and make the real one narrower still.", "The ground state's values with spin–orbit coupling are our DFT code's without it, plus the changes that VASP finds in r²SCAN, since our DFT code can't add it with our PAW files that hold 4f electrons in the core."], "values": {"lines_allowed_by_symmetry": 18, "strongest_line_cm-1": 820, "strongest_line_percent_of_area": 31, "strongest_line_efficiency_1e-9_per_cm_per_sr": 230, "total_efficiency_1e-9_per_cm_per_sr": 730, "lines": [{"frequency_cm-1": 107, "symmetry": "Ag", "area_percent_of_strongest": 3, "kinetic_energy_and_motion": "Er 51%, Ta 38%"}, {"frequency_cm-1": 108, "symmetry": "Bg", "area_percent_of_strongest": 5, "kinetic_energy_and_motion": "Er 65%, Ta 32%"}, {"frequency_cm-1": 125, "symmetry": "Bg", "area_percent_of_strongest": 2, "kinetic_energy_and_motion": "Er 82%, Ta 17%"}, {"frequency_cm-1": 146, "symmetry": "Bg", "area_percent_of_strongest": 7, "kinetic_energy_and_motion": "Ta 59%, Er 33%"}, {"frequency_cm-1": 182, "symmetry": "Bg", "area_percent_of_strongest": 3, "kinetic_energy_and_motion": "Ta 50%, O 46%"}, {"frequency_cm-1": 182, "symmetry": "Ag", "area_percent_of_strongest": 16, "kinetic_energy_and_motion": "Er 44%, O 34%, Ta 22%"}, {"frequency_cm-1": 223, "symmetry": "Ag", "area_percent_of_strongest": 42, "kinetic_energy_and_motion": "O 76%, Ta 22%"}, {"frequency_cm-1": 285, "symmetry": "Ag", "area_percent_of_strongest": 40, "kinetic_energy_and_motion": "O 86%"}, {"frequency_cm-1": 286, "symmetry": "Bg", "area_percent_of_strongest": 4, "kinetic_energy_and_motion": "O 52%, Ta 32%, Er 15%"}, {"frequency_cm-1": 359, "symmetry": "Bg", "area_percent_of_strongest": 10, "kinetic_energy_and_motion": "O 99%"}, {"frequency_cm-1": 420, "symmetry": "Ag", "area_percent_of_strongest": 37, "kinetic_energy_and_motion": "O 99%"}, {"frequency_cm-1": 433, "symmetry": "Bg", "area_percent_of_strongest": 5, "kinetic_energy_and_motion": "O 99%"}, {"frequency_cm-1": 510, "symmetry": "Ag", "area_percent_of_strongest": 24, "kinetic_energy_and_motion": "O 100%; stretches Ta–O"}, {"frequency_cm-1": 511, "symmetry": "Bg", "area_percent_of_strongest": 2, "kinetic_energy_and_motion": "O 99%; stretches Ta–O"}, {"frequency_cm-1": 667, "symmetry": "Bg", "area_percent_of_strongest": 20, "kinetic_energy_and_motion": "O 98%; stretches Ta–O"}, {"frequency_cm-1": 673, "symmetry": "Ag", "area_percent_of_strongest": 3, "kinetic_energy_and_motion": "O 96%; stretches Ta–O"}, {"frequency_cm-1": 704, "symmetry": "Bg", "area_percent_of_strongest": 2, "kinetic_energy_and_motion": "O 94%; stretches Ta–O"}, {"frequency_cm-1": 820, "symmetry": "Ag", "area_percent_of_strongest": 100, "kinetic_energy_and_motion": "O 97%; stretches Ta–O"}], "optical_modes_by_where_symmetry_allows_them": {"Raman": "8Ag + 10Bg", "infrared": "7Au + 8Bu"}, "mean_electronic_permittivity": 4.33}, "structure": {"cell": {"a": 5.077, "b": 5.405, "c": 5.265, "beta": 96.34}, "sites": [["Er", "2e", 0, 0.2344, 0.25], ["Ta", "2f", 0.5, 0.6978, 0.25], ["O", "4g", 0.2495, 0.0802, 0.596], ["O", "4g", 0.2655, 0.4375, 0.9913]], "relaxed_in": "r²SCAN", "starting_structure": "a calculated one from the Materials Project"}, "ground_state": {"method": "r²SCAN", "program": "our DFT code", "energy_above_hull_meV_per_atom": 0, "magnetic_order_without_4f_moments": "none"}, "notes_on_the_results": {"notes": ["In the vibration at 820 cm⁻¹, with the largest move of an atom taken as 0.1 Å, the first-order changes of length include +0.01 to +0.10 Å for Ta–O (1.87 to 2.21 Å long, and changing most at 1.87) and −0.07 to −0.01 Å for Er–O (2.26 to 2.49 Å long, and changing most at 2.32).", "For the three strongest lines, the sites with at least 15% of the kinetic energy are: O1 (84%) in the Ag line at 820 cm⁻¹; O2 (69%) and Ta (22%) in the Ag line at 223 cm⁻¹; O1 (81%) in the Ag line at 285 cm⁻¹. An element's sites are numbered in the structure's order.", "A separate calculation of its harmonic spectrum, by frozen waves, found no imaginary mode at its own wavevectors."]}, "run_times": {"this_property": ["Our DFT code, r²SCAN DFPT Γ-point phonons, permittivity and Born charges with their ground state (12 atoms, 72 k-points, 288-point k-mesh for the field's response in a reduced basis, 8×8×8 k-mesh for the sum of the electric susceptibility): 3.7 min on 16 vCPUs (AMD EPYC).", "Our DFT code, r²SCAN DFPT Raman tensors and χ⁽²⁾ with their ground state (12 atoms, 3×3×3 k-mesh, 144-point k-mesh for the field's response in a reduced basis): 7.2 min on 16 vCPUs (Intel Xeon).", "Together these used 2.9 vCPU-hours."]}}